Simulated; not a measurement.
{"material": "amorphous SiO₂/largely crystalline HfO₂ with an oxide layer of 75% Zr and 25% La", "family": "dipole layers between amorphous silica and largely crystalline hafnia", "design": {"dopant": "La", "codopant": "Zr", "share": 75}, "added_cations_1e14_per_cm2": {"La": 1.81, "Zr": 5.44}, "method": "Learned potentials made this structure. NEP89 quenched the two films, and PET-MAD relaxed them, and then, with every mass set to 25 u, melted the middle of the stack at 5000 K, held it at 3200 K for 4.5 ps, cooled it to 1400 K in 9 ps and then to 100 K, and relaxed it. r²SCAN at 500 eV (PAW, Γ point, dipole correction) then relaxed it for up to 12 steps, towards 0.12 eV/Å. Atoms tagged 0 stayed where the potentials put them, and those tagged 2 moved as one body. The undoped stacks' and crystalline oxides' values were calculated beforehand in the DFT code, with the same PAW files. A threshold shift is the vacuum step of a blank, which is the same stack with a layer of HfO₂, less this stack's.", "check_against_measurements": "This method missed its check: for six elements, differences between mean shifts were 0.32 V off, where 0.25 was allowed and predicting no change gives 0.44. That supports a large change's direction, and not its size. The other quantities are unchecked. No measured shift was compared for Zr.", "limits": "There is no silicon channel, gate metal or fixed charge, and the layer was put at the interface by hand. The potentials have no explicit long-range electrostatics. PET-MAD's energies favour large dipoles more than r²SCAN's do, so it probably exaggerates differences between layers. The slab's free faces can set its gap. The melt's height is fixed by an assumed volume for each oxide, which the added thickness mostly repeats.", "note": "This is one small glass. Its step scatters from glass to glass by 0.6 to 1.2 V, depending on the layer, so only the mean of many is a prediction. A state's shares are as the DFT code divides it among the atoms, and another division would give other shares.", "zero_of_the_shifts": "The blank only adds HfO₂ to HfO₂, which should shift nothing, yet its vacuum step lies 0.26 ± 0.05 V from that of the stack with no layer, for an unknown cause. So the zero of these shifts is unsure by about that much, and those from the blank were mostly more negative than the measured ones. This layer's mean shift is negative from the blank and positive from the stack with no layer, so the calculation doesn't show which way it moves a threshold.", "threshold_shift_of_all_cells_V": {"mean": -0.254, "standard_error": 0.067, "cells": 128, "mean_from_the_stack_with_no_layer": 0.01}, "r2SCAN": {"vacuum_step_hafnia_less_silica_eV": -1.907, "slab_gap_eV": 4.507, "highest_filled_state_shares": {"O": 0.96, "Si": 0.0, "Hf": 0.04, "Zr": 0.0, "La": 0.0}, "lowest_empty_state_shares": {"O": 0.39, "Si": 0.0, "Hf": 0.34, "Zr": 0.22, "La": 0.04}, "threshold_shift_V": 0.805, "largest_force_left_eV_per_angstrom": 0.167, "dopants": {"La": {"effective_coordination_number": 5.75, "oxygen_bond_angstrom": 2.445, "share_of_its_oxygens_on_Si": 0.29, "share_of_its_oxygens_on_Hf": 0.71}, "Zr": {"effective_coordination_number": 4.72, "oxygen_bond_angstrom": 2.047, "share_of_its_oxygens_on_Si": 0.32, "share_of_its_oxygens_on_Hf": 0.61}}, "Si_O_Si_bridges": 41, "oxygens_on_one_Si": 14, "O_O_bonds": 0}, "structure_from_the_learned_potentials": {"cell_angstrom": [10.5, 10.5, 29.0], "elements": "O Si O Si O O Si Si O Si O Si O O O O Si O O O O Si Si O O O Si O O O O O Si O O O O Si O O O O Si O O Si Si Si O O O Si O O Si O O O O O O Si Si O O O O O Si Si Si Si O O O O O Hf O Hf O Hf O O O O Hf O O O Hf O O O Hf Hf O O O O O Hf O O O Hf O O O O O Hf Hf Hf Hf Hf Hf O O Hf O O O O Hf Hf O Hf O O Hf O Hf O O O O Hf Hf Hf O O O O O O O O Zr Zr Zr O O O Zr La Zr La O O O Zr O O O O O", "tags": "11000111100000111010100001100110101010001001010000001100100111111111110012121112111122121221121111122122122212211212212221221212222211112212121111111111111111111111111", "positions_angstrom": [[4.491, 6.066, 13.705], [9.481, 4.36, 12.345], [5.775, 4.204, 5.42], [0.482, 7.724, 6.064], [7.397, 4.171, 7.43], [2.823, 3.532, 9.797], [6.254, 1.203, 10.259], [2.863, 10.048, 14.55], [9.655, 4.213, 13.976], [7.151, 4.893, 5.983], [1.87, 5.605, 8.299], [2.647, 4.184, 8.309], [4.549, 8.046, 6.321], [10.038, 4.964, 7.295], [6.997, 2.481, 9.529], [5.838, 6.139, 11.074], [5.777, 7.071, 9.798], [0.224, 9.252, 5.519], [7.261, 7.826, 9.771], [6.677, 8.81, 7.434], [4.687, 1.56, 9.886], [1.114, 0.074, 5.972], [10.056, 5.0, 5.664], [2.691, 8.866, 8.225], [0.391, 0.531, 7.34], [0.249, 5.442, 12.061], [3.892, 2.701, 10.717], [0.072, 7.45, 7.639], [1.223, 1.496, 5.191], [10.149, 6.113, 9.773], [1.0, 1.045, 11.143], [8.544, 4.627, 5.159], [2.92, 8.493, 9.832], [0.797, 4.043, 5.183], [3.211, 1.801, 11.946], [3.434, 2.932, 5.475], [6.798, 10.339, 9.576], [5.918, 7.465, 6.952], [4.088, 4.281, 7.574], [10.306, 6.548, 5.181], [2.059, 10.412, 15.94], [8.363, 1.619, 7.525], [0.286, 5.98, 8.32], [7.916, 4.725, 12.167], [2.669, 10.062, 6.025], [8.31, 4.035, 14.857], [9.507, 0.617, 8.147], [7.537, 9.067, 8.78], [5.611, 6.534, 8.245], [2.092, 7.518, 6.012], [8.942, 9.605, 8.252], [4.738, 3.371, 6.378], [9.776, 2.949, 11.614], [9.549, 1.144, 9.684], [7.131, 2.637, 7.915], [1.788, 3.089, 7.437], [10.127, 7.973, 11.821], [5.706, 2.26, 7.148], [6.842, 6.506, 6.016], [7.196, 5.225, 14.721], [4.442, 7.992, 9.998], [9.944, 1.38, 11.232], [4.024, 7.028, 14.943], [6.343, 1.19, 11.894], [4.791, 3.776, 11.482], [1.823, 7.406, 10.5], [5.025, 3.344, 13.996], [2.863, 9.842, 10.729], [2.3, 0.43, 11.776], [0.392, 6.771, 11.067], [1.808, 2.898, 5.799], [3.081, 8.616, 6.659], [3.663, 0.238, 18.186], [2.056, 9.014, 23.837], [2.113, 3.439, 16.388], [5.556, 9.012, 23.832], [9.053, 7.979, 19.716], [0.38, 6.763, 19.693], [7.09, 2.784, 18.01], [3.807, 2.614, 23.399], [2.051, 0.206, 20.192], [3.882, 1.528, 19.717], [0.369, 0.194, 18.232], [1.214, 2.152, 14.337], [3.809, 4.084, 22.008], [7.309, 4.083, 22.017], [9.136, 4.19, 18.367], [2.065, 6.571, 23.781], [2.001, 8.024, 19.948], [0.306, 4.087, 22.02], [7.306, 2.61, 23.403], [9.404, 6.334, 15.916], [5.598, 0.258, 20.118], [9.056, 6.57, 23.788], [3.8, 6.899, 19.588], [0.303, 1.603, 19.727], [7.566, 0.272, 18.055], [9.006, 2.741, 19.797], [2.032, 5.472, 20.111], [2.06, 3.763, 23.828], [7.31, 1.358, 21.817], [5.914, 4.952, 12.626], [3.815, 6.612, 21.822], [0.299, 1.361, 21.822], [2.608, 6.291, 15.487], [5.559, 5.201, 22.305], [0.304, 9.332, 22.023], [7.309, 6.61, 21.826], [7.768, 8.24, 17.346], [3.805, 9.332, 22.016], [9.054, 3.761, 23.836], [7.796, 1.616, 16.385], [2.194, 4.061, 18.329], [3.808, 7.863, 23.409], [2.098, 9.492, 18.497], [0.306, 7.866, 23.416], [9.056, 5.202, 22.312], [0.279, 2.835, 18.03], [5.558, 1.318, 23.769], [7.307, 7.862, 23.413], [3.805, 1.357, 21.817], [9.059, 0.17, 20.128], [7.309, 9.33, 22.018], [5.558, 6.568, 23.782], [9.148, 9.465, 18.365], [0.305, 2.614, 23.407], [2.064, 2.702, 19.84], [5.558, 10.446, 22.3], [0.309, 6.613, 21.831], [9.054, 9.014, 23.841], [2.055, 10.45, 22.305], [5.554, 3.76, 23.829], [7.31, 6.809, 19.676], [7.335, 5.413, 18.195], [0.397, 8.404, 14.784], [9.154, 5.448, 20.098], [2.055, 1.322, 23.773], [9.055, 10.45, 22.306], [7.247, 1.495, 19.735], [2.06, 5.203, 22.306], [5.406, 7.296, 15.847], [9.053, 1.319, 23.78], [3.991, 2.921, 18.203], [5.597, 5.505, 20.196], [1.937, 10.142, 13.175], [8.814, 3.641, 16.365], [0.418, 5.45, 18.068], [8.062, 8.371, 14.19], [5.758, 1.534, 13.809], [5.559, 4.148, 18.644], [9.69, 9.129, 13.334], [3.459, 8.108, 17.917], [3.53, 8.567, 14.651], [5.63, 2.788, 20.116], [0.695, 7.035, 16.12], [2.724, 3.82, 14.214], [0.887, 1.644, 16.127], [5.444, 9.359, 17.423], [9.324, 0.353, 12.343], [0.412, 8.163, 17.836], [6.353, 0.551, 15.586], [7.563, 7.116, 15.614], [7.553, 2.601, 14.524], [3.856, 5.401, 18.244], [4.043, 0.614, 14.288], [5.669, 7.895, 19.37], [9.516, 0.776, 16.024]]}, "structure_after_r2SCAN": {"cell_angstrom": [10.5, 10.5, 29.0], "elements": "O Si O Si O O Si Si O Si O Si O O O O Si O O O O Si Si O O O Si O O O O O Si O O O O Si O O O O Si O O Si Si Si O O O Si O O Si O O O O O O Si Si O O O O O Si Si Si Si O O O O O Hf O Hf O Hf O O O O Hf O O O Hf O O O Hf Hf O O O O O Hf O O O Hf O O O O O Hf Hf Hf Hf Hf Hf O O Hf O O O O Hf Hf O Hf O O Hf O Hf O O O O Hf Hf Hf O O O O O O O O Zr Zr Zr O O O Zr La Zr La O O O Zr O O O O O", "tags": "11000111100000111010100001100110101010001001010000001100100111111111110012121112111122121221121111122122122212211212212221221212222211112212121111111111111111111111111", "positions_angstrom": [[5.174, 5.975, 13.527], [9.941, 4.236, 12.13], [5.775, 4.204, 5.42], [0.482, 7.724, 6.064], [7.397, 4.171, 7.43], [2.848, 3.549, 9.789], [6.319, 1.223, 10.179], [3.442, 9.854, 14.346], [10.217, 4.078, 13.736], [7.151, 4.893, 5.983], [1.87, 5.605, 8.299], [2.647, 4.184, 8.309], [4.549, 8.046, 6.321], [10.038, 4.964, 7.295], [7.046, 2.534, 9.523], [6.136, 5.849, 10.864], [5.872, 6.971, 9.784], [0.224, 9.252, 5.519], [7.282, 7.842, 9.785], [6.677, 8.81, 7.434], [4.76, 1.612, 9.851], [1.114, 0.074, 5.972], [10.056, 5.0, 5.664], [2.691, 8.866, 8.225], [0.391, 0.531, 7.34], [0.627, 5.375, 11.85], [3.923, 2.712, 10.672], [0.072, 7.45, 7.639], [1.223, 1.496, 5.191], [10.162, 6.217, 9.774], [1.08, 0.507, 11.031], [8.544, 4.627, 5.159], [3.057, 8.462, 9.798], [0.797, 4.043, 5.183], [3.162, 1.785, 11.813], [3.434, 2.932, 5.475], [6.78, 10.351, 9.501], [5.918, 7.465, 6.952], [4.088, 4.281, 7.574], [10.306, 6.548, 5.181], [2.696, 10.214, 15.766], [8.363, 1.619, 7.525], [0.286, 5.98, 8.32], [8.354, 4.542, 12.007], [2.669, 10.062, 6.025], [8.931, 3.771, 14.643], [9.507, 0.617, 8.147], [7.537, 9.067, 8.78], [5.611, 6.534, 8.245], [2.092, 7.518, 6.012], [8.942, 9.605, 8.252], [4.738, 3.371, 6.378], [10.301, 2.804, 11.474], [9.582, 1.11, 9.694], [7.131, 2.637, 7.915], [1.788, 3.089, 7.437], [10.306, 7.927, 11.974], [5.706, 2.26, 7.148], [6.842, 6.506, 6.016], [7.815, 4.952, 14.667], [4.492, 7.773, 10.081], [10.146, 1.207, 11.203], [4.698, 6.883, 14.79], [6.571, 1.204, 11.77], [4.737, 3.755, 11.579], [1.898, 7.499, 10.466], [5.606, 3.21, 13.882], [3.262, 9.84, 10.63], [2.502, 0.285, 11.674], [0.517, 6.822, 11.041], [1.808, 2.898, 5.799], [3.081, 8.616, 6.659], [4.46, 0.1, 17.81], [2.895, 8.883, 23.445], [2.892, 3.16, 16.028], [6.395, 8.881, 23.441], [9.919, 7.853, 19.542], [1.221, 6.644, 19.358], [7.707, 2.481, 17.568], [4.646, 2.483, 23.008], [2.851, 0.081, 19.793], [4.687, 1.394, 19.333], [1.106, 0.087, 17.866], [1.669, 1.987, 14.07], [4.648, 3.953, 21.617], [8.147, 3.952, 21.626], [10.028, 4.12, 17.926], [2.904, 6.44, 23.39], [2.81, 7.91, 19.593], [1.145, 3.956, 21.629], [8.144, 2.479, 23.012], [10.096, 5.991, 15.84], [6.415, 0.105, 19.701], [9.894, 6.439, 23.397], [4.591, 6.75, 19.227], [1.096, 1.49, 19.358], [8.418, 0.04, 17.718], [9.77, 2.628, 19.32], [2.868, 5.336, 19.748], [2.899, 3.632, 23.437], [8.149, 1.227, 21.426], [6.342, 4.739, 12.449], [4.653, 6.481, 21.431], [1.137, 1.23, 21.431], [3.294, 6.111, 15.279], [6.398, 5.07, 21.914], [1.143, 9.201, 21.632], [8.148, 6.479, 21.435], [8.482, 7.889, 17.415], [4.644, 9.201, 21.625], [9.893, 3.63, 23.445], [8.534, 1.289, 16.041], [3.05, 3.897, 17.921], [4.646, 7.732, 23.018], [2.882, 9.379, 18.093], [1.145, 7.735, 23.025], [9.895, 5.071, 21.921], [1.095, 2.719, 17.674], [6.396, 1.187, 23.377], [8.145, 7.731, 23.022], [4.644, 1.226, 21.426], [9.887, 0.061, 19.784], [8.147, 9.199, 21.627], [6.396, 6.437, 23.391], [9.964, 9.264, 18.147], [1.144, 2.483, 23.015], [2.878, 2.571, 19.453], [6.396, 10.315, 21.908], [1.147, 6.482, 21.44], [9.893, 8.882, 23.449], [2.894, 10.318, 21.914], [6.392, 3.629, 23.438], [8.125, 6.685, 19.246], [8.125, 5.234, 17.721], [1.007, 8.186, 14.63], [9.96, 5.319, 19.661], [2.893, 1.191, 23.382], [9.893, 10.319, 21.915], [8.038, 1.369, 19.339], [2.898, 5.072, 21.915], [6.074, 7.088, 15.698], [9.891, 1.188, 23.388], [4.8, 2.76, 17.819], [6.478, 5.337, 19.797], [2.37, 9.959, 13.091], [9.609, 3.245, 16.052], [1.308, 5.31, 17.708], [8.628, 8.235, 14.451], [6.286, 1.385, 13.714], [6.372, 3.979, 18.249], [10.102, 9.175, 13.523], [4.216, 7.961, 17.561], [4.195, 8.416, 14.444], [6.429, 2.649, 19.761], [1.387, 6.801, 15.881], [3.249, 3.626, 13.824], [1.512, 1.467, 15.848], [6.227, 9.208, 17.199], [9.486, 0.318, 12.4], [1.159, 8.009, 17.56], [6.976, 0.31, 15.367], [8.211, 6.729, 15.657], [8.152, 2.372, 14.27], [4.68, 5.246, 17.875], [4.533, 0.497, 14.023], [6.407, 7.744, 19.123], [10.194, 0.343, 15.481]]}, "run_times": ["melt and quench of 2 cells with the learned potential PET-MAD, 64 runs (167 atoms): 2,457 to 5,868 s each on 4 vCPUs (AMD EPYC, Intel Xeon).", "r²SCAN relaxation, 128 runs (167 atoms): 83 to 925 s each on 16 vCPUs (AMD EPYC, Intel Xeon).", "HSE06 single point, 4 runs (167 atoms): 431 to 597 s each on 16 vCPUs (AMD EPYC)."]}